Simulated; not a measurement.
{"formula": "Cu2HgSnTe2S2", "space_group": "C2", "property": "relaxed structure and formation energy", "method": {"name": "r²SCAN+rVV10", "program": "dft", "known_error": "On compounds with a large volume per atom in our tests, it missed measured formation enthalpies by 0.06 eV per atom and volumes by 1.7% on average. Its competing phases and elements may have used one too. Put on one zero, their energies agreed within 0.13 meV per atom in nine of ten, but about one magnetic run in fifty ended in another state."}, "notes": ["A learned potential took the relaxation's first steps, and DFT finished it. No distortion of lower symmetry was looked for, except any that an order of spins or orbitals brings, so the crystal may be unstable against one.", "The values with spin–orbit coupling rest on a further run, with no atom moved. All the others leave it out.", "The hull is built from a list of measured and predicted phases of these elements, in the same method. Most of those were relaxed by a learned potential and then loosely by DFT, which in a few left the potential's cell as it was.", "In our tests the cohesive energies of 22 transition metals missed by 0.4 eV per atom on average, and a compound carries its elements' errors in proportion.", "Our list of phases has no other structure of this formula, so none was compared.", "r²SCAN+rVV10 puts Cu's and Ag's filled d levels too high, so such a compound's gap is typically 0.6 to 1.1 eV too narrow, and can close."], "caution": "Some of these results are doubtful; see the notes after them.", "values": {"formation_energy_eV_per_atom": -0.256, "energy_above_hull_meV_per_atom": 53, "cohesive_energy_eV_per_atom": 3.21, "band_gap_eV": 0.0, "states_at_fermi_level_per_eV_per_atom": 0.003, "unenhanced_sommerfeld_coefficient_mJ_per_K2_per_mol_of_atoms": 0.008, "density_g_per_cm3": 6.33, "volume_Å3_per_atom": 25.09, "magnetic_order": "none", "formation_energy_with_spin_orbit_eV_per_atom": -0.256, "band_gap_with_spin_orbit_eV": 0.0, "states_at_fermi_level_with_spin_orbit_per_eV_per_atom": 0.001, "dimensions_of_bonding": 3, "is_polar": true, "nearest_neighbours_Å": {"Cu–S": 2.27, "Sn–S": 2.48, "Cu–Te": 2.6, "Hg–S": 2.61}, "neighbours": {"Cu": "2 S at 2.27 and 2.28 Å (119° apart) and 2 Te at 2.60 and 2.61 Å [CuS₂Te₂, with angles of 93 to 119°]", "Hg": "2 S at 2.61 Å and 2 Te at 2.79 Å [HgS₂Te₂ tetrahedron, angles 104 to 116°]", "Sn": "2 S at 2.48 Å (120° apart) and 2 Te at 2.77 Å [SnS₂Te₂ tetrahedron, angles 101 to 120°]", "Te": "2 Cu at 2.60 and 2.61 Å, 1 Sn at 2.77 Å and 1 Hg at 2.79 Å", "S": "2 Cu at 2.27 and 2.28 Å, 1 Sn at 2.48 Å and 1 Hg at 2.61 Å"}, "shortest_distances_of_other_pairs_Å": {"Cu–Cu": 3.74, "Cu–Sn": 3.89, "Hg–Sn": 3.95, "Cu–Hg": 3.96}, "lowest_mixture_of_other_formulas": [{"formula": "Cu3SnS4", "space_group": "I-42m", "share_of_atoms": 0.5, "formation_energy_eV_per_atom": -0.438, "structure_is_from": "Alexandria"}, {"formula": "HgTe", "space_group": "F-43m", "share_of_atoms": 0.25, "formation_energy_eV_per_atom": -0.161, "structure_is_from": "the Materials Project"}, {"formula": "Cu5Sn2Te7", "space_group": "C2", "share_of_atoms": 0.175, "formation_energy_eV_per_atom": -0.16, "structure_is_from": "the Materials Project"}, {"formula": "SnTe", "space_group": "Fm-3m", "share_of_atoms": 0.075, "formation_energy_eV_per_atom": -0.283, "structure_is_from": "the Materials Project"}], "energy_above_that_mixture_meV_per_atom": 53}, "structure": {"cell": {"a": 12.928, "b": 5.87, "c": 5.886, "beta": 116}, "sites": [["Cu", "4c", 0.2498, 0, 0.3033], ["Hg", "2a", 0, 0.4863, 0], ["Sn", "2b", 0, 0.0386, 0.5], ["Te", "4c", 0.1473, 0.763, 0.8891], ["S", "4c", 0.1383, 0.251, 0.3928]], "relaxed_in": "r²SCAN+rVV10", "before_relaxation": {"source": "a calculated one from the Open Quantum Materials Database", "space_group": "C2", "cell": {"a": 13.073, "b": 5.954, "c": 5.987, "beta": 116.21}, "sites": [["Cu", "4c", 0.2496, 0, 0.3019], ["Hg", "2a", 0, 0.483, 0], ["Sn", "2b", 0, 0.0362, 0.5], ["Te", "4c", 0.1481, 0.7611, 0.8906], ["S", "4c", 0.1391, 0.2496, 0.3949]]}}, "notes_on_the_results": {"notes": ["The states at the Fermi level are averaged over about 0.1 eV. The mesh of k-points doesn't resolve so few, so they and the Sommerfeld coefficient are only rough.", "Through its 2 Te and 2 S, Cu shares corners with 4 Cu (Cu–S/Te–Cu 110 to 125°), 4 Hg and 4 Sn. Through its 2 Te and 2 S, Hg shares corners with 8 Cu and 4 Sn. Through its 2 Te and 2 S, Sn shares corners with 8 Cu and 4 Hg.", "The formation energy is relative to fcc Cu, solid Hg, grey Sn, trigonal Te and orthorhombic S₈.", "No lower state came from starting with parallel spins.", "Any gap is under 0.05 eV, as the valence and conduction bands touch or nearly do. They are at most 0.02 eV apart.", "With spin–orbit coupling it has no gap, as the valence and conduction bands touch."]}, "run_times": {"relaxation_and_ground_state": ["The learned potential PET-MAD, first guess at the structure, which DFT may not use (8 atoms): 10 s on 4 vCPUs (AMD EPYC).", "r²SCAN+rVV10 single point, 5 runs (8 atoms): from 16 s (180 k-points, light settings) to 44 s (432 k-points) on 4 vCPUs (Intel Xeon), summing to 2.6 min.", "r²SCAN+rVV10 relaxation (8 atoms, 200 k-points, 6 steps): 21 s on 16 vCPUs (Intel Xeon).", "r²SCAN+rVV10 single point with band energies, 2 runs (8 atoms, 245 k-points): 29 s (bands at 5 k-points) and 2.4 min (bands at 282 k-points) on 4 vCPUs.", "r²SCAN+rVV10 single point with band energies (8 atoms, 245 k-points, bands at 1,056 k-points): 39 s on 16 vCPUs (AMD EPYC).", "r²SCAN+rVV10 single point with density of states (8 atoms, 5×5×5 k-mesh, 10×10×10 k-mesh for the density of states): 44 s on 4 vCPUs (AMD EPYC 9R45).", "r²SCAN+rVV10+SOC single point with density of states (8 atoms, 5×5×5 k-mesh, 10×10×10 k-mesh for the density of states): 12 s on one H100 GPU.", "r²SCAN+rVV10+SOC single point with band energies (8 atoms, 5×5×5 k-mesh, bands at 11 k-points): 4 s on one H100 GPU.", "r²SCAN+rVV10+SOC single point with band energies (8 atoms, 5×5×5 k-mesh, with a search for the band edges over many further k-points): 45 s on 4 vCPUs (Intel Xeon 6975P-C).", "Together these used 44 vCPU-minutes and 16 s of an H100."]}}